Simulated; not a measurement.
{"formula": "Mg6Ag5Zn", "space_group": "P2/m", "property": "Bader charges", "method": {"name": "r²SCAN, with Bader's analysis of the density", "program": "our DFT code", "known_error": "In our tests on over 100 crystals, our DFT code's and VASP's mean charges of an element differed by 0.01 e in the median, and by about 0.3 e at most, in perchlorates, where our DFT code's match a calculation with all the electrons."}, "notes": ["Sites are numbered by element in the order of the structure's list, and are given only where an element's atoms differ by 0.05 e or more.", "A Bader charge is not an oxidation state: in a salt it's usually smaller, and in an alloy it also counts how the atoms share the space.", "Our own script averages the atoms' charges, and gives any maximum of the density on a bond between two like atoms of a non-metal or metalloid to those atoms.", "Electrons between the atoms, as in an electride, count as an atom's unless the density has a maximum there."], "values": {"mean_charges_e": {"Mg": 1.55, "Ag": -1.59, "Zn": -1.34}, "charges_of_unlike_sites_e": {"Ag1": -1.59, "Ag2": -1.55, "Ag3": -1.64}, "mean_basin_volumes_Å3": {"Mg": 6.3, "Ag": 30.0, "Zn": 27.2}}, "structure": {"cell": {"a": 4.665, "b": 6.584, "c": 7.368, "beta": 108.25}, "sites": [["Mg", "2i", 0, 0.2521, 0], ["Mg", "4o", 0.3336, 0.2508, 0.6672], ["Ag", "1d", 0.5, 0, 0], ["Ag", "2m", 0.1659, 0, 0.3321], ["Ag", "2n", 0.1671, 0.5, 0.3344], ["Zn", "1e", 0.5, 0.5, 0]], "relaxed_in": "r²SCAN", "starting_structure": "a calculated one from the Alexandria database"}, "ground_state": {"method": "r²SCAN", "program": "our DFT code", "energy_above_hull_meV_per_atom": 9, "magnetic_order": "none"}, "notes_on_the_results": {"notes": ["The remaining notes are on the crystal's structure and ground state.", "The crystal's structure is within 0.1 Å of space group Cmmm."]}, "run_times": {"this_property": ["Our DFT code, r²SCAN single point with Bader charges (12 atoms, 400 k-points): 16 s on 16 vCPUs (AMD EPYC)."]}}